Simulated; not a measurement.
{"formula": "YTi2Si4", "space_group": "Immm", "property": "relaxed structure and formation energy", "method": {"name": "r²SCAN", "program": "dft", "known_error": "On alloys and other crystals with few anions or none in our tests, it missed measured formation enthalpies by 0.05 eV per atom and volumes by 1.5% on average. Its competing phases and elements may have used any of our builds. Put on one zero, their energies agreed within 0.13 meV per atom in nine of ten, but about one magnetic run in fifty ended in another state."}, "notes": ["A learned potential took the relaxation's first steps, and DFT finished it. No distortion of lower symmetry was looked for, except any that an order of spins or orbitals brings, so the crystal may be unstable against one.", "The hull is built from a list of measured and predicted phases of these elements, in the same method. Most of those were relaxed by a learned potential and then loosely by DFT, which in a few left the potential's cell as it was.", "In our tests the cohesive energies of 22 transition metals missed by 0.4 eV per atom on average, and a compound carries its elements' errors in proportion.", "The states at the Fermi level are averaged over about 0.1 eV.", "A label such as Si1 counts that element's sites, in the structure's order.", "The formation energy is relative to hcp Y (ferromagnetic in r²SCAN, unlike the real metal; the moments lower that metal by about 40 meV per Y atom), ω-Ti (lower in r²SCAN than its usual form) and diamond Si.", "The TiSi₂ in the mixture lies 23 meV per atom below its usual form, which is in space group Fddd (COD 1532210).", "Our list of phases has no other structure of this formula, so none was compared."], "values": {"formation_energy_eV_per_atom": -0.632, "energy_above_hull_meV_per_atom": 102, "cohesive_energy_eV_per_atom": 5.23, "band_gap_eV": 0.0, "states_at_fermi_level_per_eV_per_atom": 0.47, "unenhanced_sommerfeld_coefficient_mJ_per_K2_per_mol_of_atoms": 1.12, "density_g_per_cm3": 4.26, "volume_Å3_per_atom": 16.54, "magnetic_order": "none", "dimensions_of_bonding": 3, "is_polar": false, "nearest_neighbours_Å": {"Si–Si": 2.36, "Ti–Si": 2.52, "Y–Si": 2.92}, "neighbours": {"Y": "12 Si (8 at 2.92 and 4 at 3.22 Å) and 4 Ti at 3.55 Å", "Ti": "7 Si (1 at 2.52, 2 at 2.62 and 4 at 2.70 Å), 4 Ti at 3.41 Å and 2 Y at 3.55 Å", "Si1": "3 Si (1 at 2.36 and 2 at 2.37 Å), 2 Ti at 2.62 Å and 4 Y at 2.92 Å", "Si2": "2 Si at 2.37 Å, 5 Ti (1 at 2.52 and 4 at 2.70 Å) and 2 Y at 3.22 Å"}, "shortest_distances_of_other_pairs_Å": {"Y–Y": 3.77}, "lowest_mixture_of_other_formulas": [{"formula": "TiSi", "space_group": "Pnma", "share_of_atoms": 0.476, "formation_energy_eV_per_atom": -0.796, "structure_is_from": "the Materials Project"}, {"formula": "Y3Si5", "space_group": "P-62c", "share_of_atoms": 0.381, "formation_energy_eV_per_atom": -0.725, "structure_is_from": "our own calculations"}, {"formula": "TiSi2", "space_group": "Cmcm", "share_of_atoms": 0.143, "formation_energy_eV_per_atom": -0.547, "structure_is_from": "the Materials Project"}], "energy_above_that_mixture_meV_per_atom": 102}, "structure": {"cell": {"a": 3.77, "b": 3.775, "c": 16.272}, "sites": [["Y", "2a", 0, 0, 0], ["Ti", "4j", 0.5, 0, 0.1846], ["Si", "4i", 0, 0, 0.4275], ["Si", "4j", 0.5, 0, 0.3393]], "relaxed_in": "r²SCAN", "before_relaxation": {"source": "a calculated one from the Alexandria database", "space_group": "Immm", "cell": {"a": 3.774, "b": 3.779, "c": 16.349}, "sites": [["Y", "2a", 0, 0, 0], ["Ti", "4j", 0.5, 0, 0.1843], ["Si", "4i", 0, 0, 0.4276], ["Si", "4j", 0.5, 0, 0.3388]]}}, "notes_on_the_results": {"notes": ["No lower state came from starting with parallel or opposed spins."]}, "run_times": {"relaxation_and_ground_state": ["The learned potential PET-MAD, first guess at the structure, which DFT may not use (7 atoms): 12 s on 4 vCPUs (AMD EPYC).", "r²SCAN single point, 10 runs (7 atoms): from 5 s (400 k-points, light settings) to 14 s (320 k-points, spin-polarised, light settings) on 4 vCPUs, summing to 88 s.", "r²SCAN single point, 4 runs (14 atoms, spin-polarised, light settings): from 7 s (160 k-points) to 12 s (200 k-points) on 16 vCPUs (AMD EPYC), summing to 35 s.", "r²SCAN relaxation (7 atoms, 392 k-points, 6 steps): 10 s on 16 vCPUs (AMD EPYC).", "r²SCAN single point with band energies (7 atoms, 432 k-points, bands at 296 k-points): 6 s on 16 vCPUs (AMD EPYC).", "Together these used 20 vCPU-minutes."]}}